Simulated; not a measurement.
{"formula": "Li3PmTb2Se6", "space_group": "C2/m", "property": "band gap", "method": {"name": "HSE06, without phonons or spin–orbit coupling", "program": "our DFT code", "known_error": "In our tests on six semiconductors with 4f electrons in the core, HSE06's gap was narrower than the measured one, mostly an edge of absorption, by 0.35 eV on average and by up to 0.6."}, "notes": ["Real 4f levels can lie within the gap, and absorb light below it.", "Coordinates of k are in the reciprocal axes of the conventional cell.", "The remaining notes are on the crystal's structure and ground state.", "Pm and Tb are calculated as trivalent, with their 4f electrons held in the core, so those moments and levels are left out. Their PAW files are pslibrary's, regenerated with an added f projector that was set by agreement with VASP."], "structure": {"cell": {"a": 7.113, "b": 12.322, "c": 6.923, "beta": 110.01}, "sites": [["Li", "2a", 0, 0, 0], ["Li", "4g", 0, 0.3316, 0], ["Pm", "2d", 0, 0.5, 0.5], ["Tb", "4h", 0, 0.1665, 0.5], ["Se", "4i", 0.2456, 0, 0.7543], ["Se", "8j", 0.2461, 0.1696, 0.2467]], "relaxed_in": "r²SCAN", "starting_structure": "a calculated one from the Alexandria database"}, "values": {"band_gap_eV": 2.25, "gap_type": "indirect", "valence_top_at": "Γ", "conduction_bottom_at": "zone-boundary point k = (0, 1, 0)", "least_direct_gap_eV": 2.83, "least_direct_gap_at": "zone-boundary point k = (0.5, 0.5, −0.5)"}, "ground_state": {"method": "r²SCAN", "program": "our DFT code", "energy_above_hull_meV_per_atom": 1, "band_gap_eV": 1.86, "magnetic_order_without_4f_moments": "none"}, "run_times": {"this_property": ["Our DFT code, HSE06 single point with band energies (12 atoms, 36 k-points, bands at 3 k-points): 1.9 min on 16 vCPUs (Intel Xeon)."]}}